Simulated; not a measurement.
{"formula": "TiTa5", "space_group": "P2_1/m", "property": "electric field gradients and quadrupole couplings", "method": {"name": "r²SCAN", "program": "dft", "known_error": "In our tests on 74 crystals, 83 quadrupole couplings of various elements lay typically 10% from the measured ones, and within 25% four times in five, though small ones can be far off."}, "notes": ["The gradients are for atoms at rest. Vzz is the tensor's principal value of largest size. A coupling is the size of eQVzz/h, for the isotope's tabulated quadrupole moment Q (Stone, IAEA, INDC(NDS)-0833, 2021). A site's number counts its element's sites in the structure's order.", "Spin–orbit coupling is left out, which can move the gradients at and beside Ta. In our tests it moved some heavy elements' by next to nothing, and Bi's in Bi₂Se₃ by over half."], "caution": "Some of these results are doubtful; see the notes after them.", "structure": {"cell": {"a": 5.722, "b": 4.652, "c": 8.552, "beta": 109.57}, "sites": [["Ti", "2e", 0.1256, 0.25, 0.2525], ["Ta", "2e", 0.1177, 0.25, 0.585], ["Ta", "2e", 0.1294, 0.25, 0.9193], ["Ta", "2e", 0.6177, 0.25, 0.5816], ["Ta", "2e", 0.6252, 0.25, 0.249], ["Ta", "2e", 0.6318, 0.25, 0.9154]], "relaxed_in": "r²SCAN", "starting_structure": "a calculated one from the Alexandria database"}, "values": {"sites": {"Ti": {"Vzz_1e21_V_per_m2": -0.48, "asymmetry": 0.33, "Vzz_axis": "at 29° to its shortest bond (to Ta)", "isotope": "49Ti", "quadrupole_coupling_size_MHz": 2.87, "highest_NQR_line_MHz": 0.609}, "Ta1": {"Vzz_1e21_V_per_m2": 2.79, "asymmetry": 0.04, "isotope": "181Ta", "quadrupole_coupling_size_MHz": 214, "highest_NQR_line_MHz": 45.9}, "Ta2": {"Vzz_1e21_V_per_m2": null}, "Ta3": {"Vzz_1e21_V_per_m2": -4.33, "asymmetry": 0.3, "isotope": "181Ta", "quadrupole_coupling_size_MHz": 332, "highest_NQR_line_MHz": 70.4}, "Ta4": {"Vzz_1e21_V_per_m2": 3.79, "asymmetry": 0.23, "isotope": "181Ta", "quadrupole_coupling_size_MHz": 291, "highest_NQR_line_MHz": 62.0}, "Ta5": {"Vzz_1e21_V_per_m2": null}}}, "ground_state": {"method": "r²SCAN", "program": "dft", "energy_above_hull_meV_per_atom": 44, "magnetic_order": "none", "kind_of_order_is_decided_in_this_method": false}, "notes_on_the_results": {"notes": ["In 10²¹ V/m², Vzz comes out as −2.01 (asymmetry 0.37) at Ta2 and +1.09 (asymmetry 0.86) at Ta5. That isn't given as a value, since it changes much with the k-points.", "At Ti, a coarser mesh of k-points changes the gradient by 20%.", "At Ta1, Ta3 and Ta4, a coarser mesh of k-points may change the gradient by up to a quarter, or by 0.04 × 10²¹ V/m² where it is small.", "Where the asymmetry is near 1, Vzz's sign and axis say little.", "The remaining notes are on the crystal's structure and ground state.", "The magnetic order is undecided, since the lowest states are too close to rank with confidence."]}, "run_times": {"this_property": ["r²SCAN single point with electric field gradients, 2 runs (12 atoms): 12 s (378 k-points) and 25 s (880 k-points) on 16 vCPUs (AMD EPYC)."]}}